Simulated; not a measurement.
{"formula": "LaCuMgTe3", "space_group": "P2_1/m", "property": "refractive index and optical absorption", "method": {"name": "r²SCAN+rVV10 by independent particles, moved to HSE06's gap, without excitons, local fields, phonons or spin–orbit coupling", "program": "dft", "known_error": "In our tests on 54 crystals with direct gaps over 1.2 eV, it missed the refractive index measured below the gap by 3% on average, while Abbe numbers were about a quarter too high, and absorption near the edge was often only half the measured."}, "notes": ["If p, d or f levels of Te form a band edge, spin–orbit coupling mixes them, which can brighten a weak or forbidden transition, though not one that parity forbids, and can shrink the spread between polarisations. r²SCAN+rVV10 misplaces the f levels of La, so the transitions from or to them are unreliable.", "The onsets share the error of HSE06's gap. In our tests on 80 compounds of Cu or Ag, HSE06 missed the measured gap by 0.35 eV on average, and was usually too narrow.", "Coordinates of k are in the reciprocal axes of the conventional cell.", "The remaining notes are on the crystal's structure and ground state.", "r²SCAN+rVV10 puts Cu's and Ag's filled d levels too high, so such a compound's gap is typically 0.6 to 1.1 eV too narrow, and can close.", "With spin–orbit coupling a gap in r²SCAN+rVV10 is usually too narrow, so it needn't be nearer the real one than the gap without."], "caution": "Some of these results are doubtful; see the notes after them.", "structure": {"cell": {"a": 8.638, "b": 4.252, "c": 9.331, "beta": 102.18}, "sites": [["La", "2e", 0.1776, 0.25, 0.2485], ["Cu", "2e", 0.0659, 0.25, 0.569], ["Mg", "2e", 0.6574, 0.25, 0.1527], ["Te", "2e", 0.1039, 0.25, 0.8621], ["Te", "2e", 0.5749, 0.25, 0.8388], ["Te", "2e", 0.7589, 0.25, 0.4748]], "relaxed_in": "r²SCAN+rVV10", "starting_structure": "a calculated one from the Alexandria database"}, "values": {"refractive_index_at_long_wavelengths": 3.02, "electronic_permittivity": 9.13, "refractive_index_at_589_nm": 3.57, "refractive_index_at_589_nm_by_polarisation": {"perpendicular to the bc plane": 3.42, "along b": 3.52, "along c": 3.75}, "birefringence_at_long_wavelengths": 0.171, "birefringence_at_589_nm": 0.332, "abbe_number": null, "onset_of_direct_absorption_at_1_per_μm_eV": 1.56, "onset_above_band_gap_eV": 0.56, "onset_of_direct_absorption_at_10_per_μm_eV": 2.57, "direct_absorption_at_589_nm_per_μm": 4.0, "efficiency_of_an_ideal_solar_cell_0.5_μm_thick_by_direct_absorption_percent": 21.3}, "ground_state": {"method": "r²SCAN+rVV10", "program": "dft", "energy_above_hull_meV_per_atom": 29, "magnetic_order": "none"}, "notes_on_the_results": {"notes": ["Every transition is moved up by 0.42 eV, which makes the least direct gap 1.13 eV, as in HSE06. The band gap in HSE06 is 1.00 eV, and without phonons nothing is absorbed between the two.", "The transition across r²SCAN+rVV10's least direct gap, at the zone-boundary point k = (0, 0, 0.5), is weak: its Kane energy 2|p|²/m is 0.29 eV, as a mean over polarisations. The first transition at that point whose mean Kane energy is 1 eV or more lies 0.98 eV higher.", "Direct absorption that is under 1 per μm, but can still matter in a thick piece, begins at the least direct gap of 1.13 eV.", "Some polarisation reaches 1 per μm at 1.15 eV, and at 1.82 eV all of them do, a spread of 0.67 eV. The first polarisation lies along b and the last at 22° from a, 90° apart. In between, the strongest absorption falls back to 1.9 per μm, at 1.42 eV.", "Up to 8 eV, the mean ε₂, smoothed, has a peak of 12 at 4.8 eV.", "Light of 589 nm lies above the direct gap, so the index there is the real part of a complex one, which we haven't tested and which can change fast with the wavelength. The mean index rises by 0.3599 from 656 to 486 nm, for an Abbe number of 7.1, which doesn't count, since the crystal absorbs at or near those wavelengths.", "Sunlight (AM1.5G) offers 48.2 mA/cm² above the band gap of 1.00 eV, of which a film 500 nm thick on a mirror, with no reflection at its front, absorbs 33.0 by direct transitions. With only the radiative loss of a perfect absorber with that gap, a film's efficiency would be 21.3%.", "Spin–orbit coupling, which is left out, narrows the band gap by 0.17 eV, but hardly changes the least direct one."]}, "run_times": {"this_property": ["HSE06 single point with band energies (12 atoms, 48 k-points, bands at 2 k-points): 40 s on 16 vCPUs (AMD EPYC).", "HSE06 single point (12 atoms, 48 k-points): 3.7 min on 16 vCPUs (AMD EPYC).", "r²SCAN+rVV10 single point with independent-particle optics, 2 runs (12 atoms, 100 k-points): 20 s (1 k-point for the optics, 43 empty bands) and 5.0 min (84 empty bands) on 16 vCPUs (AMD EPYC).", "Together these used 2.6 vCPU-hours."]}}